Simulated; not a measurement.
{"formula": "Au6GaGe2", "space_group": "C2/m", "property": "optical response and colour of a metal", "method": {"name": "r²SCAN", "program": "dft", "known_error": "In our tests on 21 metals, its reflectance near 633 nm missed the measured one by 4 percentage points in the median, but by 19 to 28 in copper, TiN and AuAl₂, and in an earlier test by 38 in VN."}, "notes": ["The spectrum is that of independent particles, without local fields or spin–orbit coupling. The free electrons' damping isn't calculated, but taken as 0.1 eV. The transitions between bands are smeared by 0.1 eV, and their lifetimes, which would smooth peaks and dips, are left out.", "A reflectance is a flat surface's at normal incidence, and the colour is that of its mirror reflection in daylight. They and ε are means over polarisations. The film is free-standing and has that mean ε, and the sunlight is AM1.5G. The sphere is far smaller than the wavelength, and a value for a range is a mean over photon energy.", "r²SCAN puts the filled d bands of Au too high, so any transitions from them begin too low, in a true metal by some tenths of an eV.", "The lowest plasmon is taken as the first energy at which ε₁ rises through zero with an ε₂ under 2, or under 5 if that zero is sharp. The strongest peak of energy loss can lie far higher. Over 8 eV ε₁ often grazes zero, so the plasmon can be many eV wide, and another zero could have counted. Its energy hasn't been tested against measurement."], "values": {"unscreened_plasma_energy_of_free_electrons_eV": 5.88, "least_unscreened_plasma_energy_over_polarisations_eV": 5.0, "polarisation_of_plasmon_and_onset": "in the direction in which the crystal conducts best", "lowest_plasmon_eV": 10.15, "interband_onset_eV": null, "reflectance_percent": {"450 nm": 66, "550 nm": 73, "633 nm": 75, "650 nm": 76}, "permittivity_at_633_nm": {"ε1": -19, "ε2": 18}, "interband_ε2": {"0.5 eV": 98, "0.75 eV": 68, "1 eV": 54, "1.25 eV": 40, "1.5 eV": 33, "2 eV": 17, "3 eV": 8.2, "5 eV": 5.0}, "plasmonic_quality_−ε1/ε2_at_633_nm": 1.0, "colour_CIELAB": {"L*": 88, "a*": 0, "b*": 5, "C*": 5}, "sunlight_absorbed_by_an_opaque_piece_percent": 25, "daylight_through_a_10_nm_film_percent": 24, "width_of_hyperbolic_range_eV": 0.0, "absorption_of_a_small_sphere_in_water_um2_per_um3": {"400 to 700 nm": 16, "700 to 1350 nm": 2.8}, "mean_interband_ε2_from_800_to_2500_nm": 55}, "structure": {"cell": {"a": 13.783, "b": 3.879, "c": 7.414, "beta": 116.41}, "sites": [["Au", "4i", 0.1689, 0, 0.9265], ["Au", "4i", 0.3196, 0, 0.3447], ["Au", "4i", 0.4962, 0, 0.2442], ["Ga", "2a", 0, 0, 0], ["Ge", "4i", 0.1459, 0, 0.3958]], "relaxed_in": "r²SCAN", "starting_structure": "a calculated one from the Alexandria database"}, "ground_state": {"method": "r²SCAN", "program": "dft", "energy_above_hull_meV_per_atom": 104, "magnetic_order": "none"}, "notes_on_the_results": {"notes": ["The free electrons' plasma energy is 5.88 eV (6.3 at 45° from c, 6.2 along b and 5.0 at 19° from a). The plasmon is given for light polarised in the direction in which the crystal conducts best. That polarisation's ε₁ first rises through zero at 9.49 eV, but with an ε₂ of 2.1 that is too damped to count as a plasmon. With such a loss a zero counts only if its width is under a fifth of its energy, and this one's width is more than that energy. The lowest zero that is sharp, or has little loss, is the plasmon at 10.15 eV.", "For light polarised in the direction in which the crystal conducts best, the ε₂ of the transitions between bands is already over 1 at 0.3 eV, the lowest energy that is looked at, so no onset is given. A clear window, in which it stays under 1 just above the plasmon, is looked for only where the plasmon lies under 5 eV.", "At 633 nm, depending on the polarisation, the reflectance runs from 70 to 79%, a contrast of 9 points.", "The absorption of a small sphere of it in water has no strong, clear peak between 0.5 and 5 eV, but rises to 97 μm² per μm³ by 5 eV. The sphere's plasmon needs ε₁ near −3.5 and a small ε₂."]}, "run_times": {"this_property": ["r²SCAN single point with independent-particle optics (9 atoms, 384 k-points, 132 bands, k·p interpolation between the k-points): 39 s on 16 vCPUs (Intel Xeon)."]}}